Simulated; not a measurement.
{"step": "N–H + H on an anion → bare N + H₂, in a cell of charge +1", "site": "a dangling bond on N, backed by two Si", "place": "4.6 Å into the amorphous Si₄O₅N₂ from interface 2, Si(001) under Si₄O₅N₂", "stack": "Si₄O₅N₂ on Si(001)", "series": ["the step X–H + H on an anion → bare X + H₂, in a cell of charge +1 (X is the site's own atom), at the dangling bonds in a stack of Si₄O₅N₂ on Si(001)"], "model": "The clean cell has 236 atoms and is 11.5 × 11.5 Å in the plane. It repeats 18 Å of Si and 11 Å of amorphous Si₄O₅N₂, with no vacuum. In the plane the Si has r²SCAN's lattice constant (a = 5.444 Å). The film is one small, fully bonded network of about 2.4 g/cm³, which stands in for the glass. The channel's atoms with one, two and three bonds to O or N number 4, 4 and 1 at interface 1, and 4, 5 and 3 at interface 2. The cell is one of 48 networks that were annealed by switching bonds under a model of springs, with six H atoms on chosen sorts of site. The learned potential PET-MAD relaxed the lowest, and r²SCAN chose among eight for a low energy, a clean gap, a small field in the channel and a usual density. The cell was aged until 47 anneals and pushes with PET-MAD proposed nothing that r²SCAN put 0.01 eV lower. r²SCAN then relaxed its atoms and its period. A real interface has many local structures, and this is only one.", "method": "Plane-wave PAW DFT in our DFT code, with waves that fade out about a cutoff of 510 eV and end at 561, the one k-point (¼, ¼, ¼) and 0.01 eV of Gaussian smearing. A model of springs sketched routes for this step, with its possible partners and the sides from which they meet. A learned potential followed those, and proposed 3 routes. The meta-GGA r²SCAN took a single point at each one's top, and relaxed the ends of each, with all atoms free in a fixed lattice. It ran a climbing-image nudged elastic band of five inner images on 2 of them, and the one with about the lowest top is given, with a preference for the named bonds and for low ends. That path dipped under an end, so it was run again from the dip. The values in the screened hybrid HSE06 and the double range-separated hybrid HISS are single points on r²SCAN's structures. A charge's periodic images are removed by this study's own solution of Komsa and Pasquarello's model for layered dielectrics. A band edge is the bulk's in the same functional, lined up by the potential in its layer. Every functional's start, top and end were solved with a search for lower electronic states. This is one step at one site of one model, and another mechanism can be lower. The energies have no vibrations, tunnelling or temperature.", "known_errors": "Against 10 measured activation energies of H₂'s reaction with dangling bonds and of the H's loss, with zero-point terms, HSE06 was 0.35 eV off on average (16% of their size). That missed our marks, but beat predicting no change between like cases. The others' mean misses were: HISS 0.36 eV (17%), r²SCAN 0.39 eV (18%). At the Si and Ge of a channel, its barriers counted from H₂ in the gas were on average 0.33 eV too low (21%), and its energies to free an H atom 0.48 eV too high (18%). Some of the measured barriers count from H₂ dissolved in the oxide, which could move that first error by 0.1 eV (6%) either way. Those are all in Si, SiGe, SiC or SiO₂, and no other material's, passivant's or step's energy was checked. In 162 cases drawn at random, a wider search from another seed found a top over 0.1 eV lower in r²SCAN for 11, by up to 1.05 eV (65% of its barrier). In 124 cases, VASP's r²SCAN barrier on the same structures differed by 0.01 eV on average (0.9%).", "notes": ["The hybrids' values are single points on r²SCAN's path.", "In HSE06, HISS and r²SCAN the top has a hole in the stack's own bands, or on atoms further from the site. Its energy then may depend on this thin cell, so no barrier or reaction energy uses it.", "In HSE06, HISS and r²SCAN the end has two holes in the stack's own bands, or on atoms further from the site. Its energy then may depend on this thin cell, so no barrier or reaction energy uses it."], "conventions": "The reaction energy is the end's less the start's. Each is this route's own local minimum, with the reactants or the products side by side, and their lowest form can lie well under it. Atoms keep their numbers in the clean stack, but for added ones and the site's own H, which follow those, and z runs across the layers. Each near atom is given in one periodic image, so a bond may cross the cell's edge. An IAO charge is an atom's charge in our DFT code's intrinsic atomic orbitals. This thin cell's gap is wider than the bulk's, so it can hold a carrier on atoms that it would leave in a thick layer.", "bonds_in_r²SCAN": {"broken": ["N143–H237", "N143–H238"], "formed": ["H237–H238"]}, "paths": {"r²SCAN": {"note": "These energies are of the electronic state that the band followed. With the atoms unmoved, the search for lower states lowered the top by 1.02 eV. Only the start, top and end were searched.", "distance_along_it_angstrom": [0.0, 0.76, 1.63, 2.72, 3.63, 4.69, 5.66], "uncorrected_energy_eV": [0.0], "lengths_angstrom": {"N135–H238": [2.97, 3.29, 3.73, 3.84, 3.89, 4.36, 3.7], "N143–H237": [1.02, 1.02, 1.01, 1.06, 2.06, 2.82, 3.26], "N143–H238": [1.03, 1.23, 2.33, 2.59, 2.82, 3.29, 2.52], "H237–H238": [1.63, 1.68, 2.06, 1.54, 0.75, 0.74, 0.75]}}}, "hydrogen's_vibrations_in_r²SCAN": {"moving_atoms_with_all_others_held": ["H237", "H238"], "harmonic_modes_per_cm": {"start": [501, 1046, 1083, 1498, 3279, 3305], "top": ["411i", 235, 299, 436, 1098, 3409], "end": [168, 318, 376, 427, 488, 4309]}, "zero_point_energy_to_add_eV": {"barrier": {"H": -0.325, "D": -0.23}, "reverse_barrier": {"H": -0.038, "D": -0.027}, "reaction_energy": {"H": -0.287, "D": -0.203}}}, "electrons_in_HSE06": {"gap of Si, eV": 1.13, "start": {"iao_charges": {"H237": 0.35, "H238": 0.36, "N143": -0.85, "N135": -1.14}}, "top": {"iao_charges": {"H237": 0.32, "H238": -0.01, "N143": -1.04, "N135": -1.13}, "hirshfeld_spins": {"H238": 0.76}}, "end": {"iao_charges": {"H237": -0.06, "H238": 0.06, "N143": -1.2, "N135": -1.14}}}, "ends_in_r²SCAN": {"start": [{"atom": "H237", "bonds_angstrom": {"N143": 1.024}}, {"atom": "H238", "bonds_angstrom": {"N143": 1.027}}, {"atom": "N143", "bonds_angstrom": {"H237": 1.024, "H238": 1.027, "Si173": 1.872, "Si159": 1.875}, "bond_angles_degrees": [103.4, 105.3, 108.1, 108.4, 110.6, 120.0]}, {"atom": "N135", "bonds_angstrom": {"Si173": 1.696, "Si176": 1.766, "Si179": 1.798}, "bond_angles_degrees": [105.9, 123.6, 130.5]}], "end": [{"atom": "H237", "bonds_angstrom": {"H238": 0.748}}, {"atom": "H238", "bonds_angstrom": {"H237": 0.748}}, {"atom": "N143", "bonds_angstrom": {"Si173": 1.635, "Si159": 1.643}, "bond_angles_degrees": [125.2]}, {"atom": "N135", "bonds_angstrom": {"Si176": 1.728, "Si179": 1.75, "Si173": 1.764}, "bond_angles_degrees": [109.0, 124.5, 126.1]}]}, "near_atoms_in_r²SCAN_angstrom": {"start": {"H238": [-0.66, 1.08, 0.43], "H237": [0.36, 2.27, 0.01], "N143": [-0.45, 2.07, 0.6], "O192": [-2.64, -0.8, -0.16], "O191": [0.04, 1.02, -2.73], "O186": [2.66, -1.22, -0.07], "O210": [-1.79, -0.46, 2.22], "Si152": [-2.34, -1.6, 1.21], "O200": [-1.22, -2.71, 0.89], "O228": [1.2, 1.2, 2.71], "Si159": [0.07, 2.27, 2.39], "Si173": [-1.97, 2.95, -0.04], "H148": [1.62, -2.75, -1.62], "N135": [-2.09, 2.59, -1.7], "Si176": [-0.84, 2.41, -2.93], "O235": [-3.15, 2.26, 0.8], "N133": [-1.31, 1.97, 3.3], "O227": [-4.21, 0.87, -1.49], "O208": [0.5, 3.79, 2.38], "O206": [0.07, 3.82, -3.02], "Si179": [-3.84, 2.35, -2.02], "O204": [-1.97, 4.5, 0.33], "O231": [-1.72, 2.15, -4.26], "O194": [1.96, 4.8, 0.59], "O196": [-4.7, 3.41, -1.13], "N128": [-4.37, 2.64, -3.61]}, "top, those over 0.1 Å from the start": {"H238": [0.0, 0.0, 0.0], "H237": [0.33, 2.04, -0.06], "N143": [-0.41, 2.21, 0.61], "O210": [-1.86, -0.51, 2.28], "Si159": [0.08, 2.28, 2.28], "Si173": [-1.88, 2.9, -0.01], "O208": [0.57, 3.8, 2.54]}, "end, those over 0.1 Å from the start": {"H238": [0.08, -0.01, -0.27], "H237": [0.07, -0.74, -0.44], "N143": [-0.4, 2.31, 0.59], "Si159": [0.06, 2.3, 2.17], "Si173": [-1.81, 2.91, 0.03], "O208": [0.62, 3.79, 2.62], "O204": [-2.15, 4.53, 0.27]}}, "other_routes_in_r²SCAN": ["Its top lies 0.10 eV over the given one's."], "run_times": ["r²SCAN relaxation in our DFT code (236 atoms): 60 s on 16 vCPUs (AMD EPYC).", "r²SCAN single point with a search for lower states in our DFT code, 5 runs (235 to 237 atoms): 89 to 500 s each on 16 vCPUs (AMD EPYC, Intel Xeon).", "sketches of the reaction's routes from a model of springs: 11 s on 2 vCPUs (AMD EPYC).", "searches for saddles and their ends with a learned potential, and not DFT (237 atoms): 101 s on one shared H100.", "r²SCAN single point in our DFT code, 3 runs (237 atoms): 34 to 48 s each on 16 vCPUs (AMD EPYC).", "r²SCAN relaxation of a reaction's end in our DFT code, 9 runs (235 to 237 atoms): 64 to 414 s each on 16 vCPUs (AMD EPYC, Intel Xeon).", "r²SCAN elastic band in our DFT code, 3 runs (237 atoms): 2,527 to 2,777 s each on 16 vCPUs (Intel Xeon).", "HSE06 single point with a search for lower states in our DFT code, 5 runs (235 to 237 atoms): 26 to 35 s each on one H200.", "HISS single point with a search for lower states in our DFT code, 5 runs (235 to 237 atoms): 46 to 52 s each on one H200.", "r²SCAN displacements of hydrogen in our DFT code, 3 runs (237 atoms): 209 to 762 s each on 16 vCPUs (AMD EPYC, Intel Xeon)."]}